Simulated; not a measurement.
{"formula": "Ge", "space_group": "Fd-3m", "property": "point defect", "of": {"defect": "interstitial Zn"}, "method": {"name": "HSE06 supercell at one k-point, with the atoms relaxed from where r²SCAN left them after a search in PBEsol, and corrected for its size, with r²SCAN's changes of energy in a larger supercell of 128 atoms", "program": "VASP 6.6.1, with our DFT code for the band gap and the permittivities, our DFT code for the step to the valence-band top, and pydefect 0.10.1 for the correction", "known_error": "This sort of defect wasn't checked systematically, but donors' levels deeper than 0.1 eV were 0.3 eV from measured ones on average, and anion vacancies' 0.5 eV; those tests had no larger supercell and no relaxation in the hybrid. This method failed a later check on impurities in Ge, which was that check's only host with a gap under 1 eV. It missed 9 of 19 measured levels, and we allowed at most a fifth. With each missed one put at a band edge, it was off by 31% of the gap on average, and a guess of mid-gap by 24%. That leaves out 11 more, which it hadn't settled or hadn't been run for. Any check of this hybrid's levels against measurement, here or in the notes, used r²SCAN's step from the supercell's highest filled level to the valence-band top. None was repeated with the hybrid's own step, which is used here. That step is calculated in our DFT code, and is taken to be the same in VASP."}, "notes": ["Charges from +2 to −2 were calculated, in a supercell of 54 atoms whose images lie 12.0 Å apart. There, at one mean-value k-point, away from Γ, VASP relaxed nine defect structures with PBEsol, and then, with r²SCAN, the best at each charge that the defect held. A relaxation stops, often at its first step in the second functional, once it is predicted to gain under 4 meV more in the first or 8 meV in the second, and that gain is counted. One that runs out of steps may have up to 50 meV left. The size correction (after Kumagai and Oba) uses a static permittivity of 17.5. Across a direct gap of only 0.37 eV that permittivity may be too large, and so the correction too small.", "Each charge's spin was chosen at a k-point that splits degenerate levels, and in PBEsol unless another came close there, so a higher one may be the true one. Only its likeliest places were calculated, so a lower one may have been missed. Only the nearest neighbours are listed, so longer bonds may be left out."], "caution": "Some of these results are doubtful; see the notes after them.", "structure": {"origin_choice": 2, "cell": {"a": 5.673}, "sites": [["Ge", "8a", 0.125, 0.125, 0.125]], "relaxed_in": "r²SCAN", "starting_structure": "a measured one from the Crystallography Open Database"}, "values": {"host_band_gap_eV": 0.77, "stable_charges": [1, 0], "further_charges_may_be_stable": true, "transition_levels": [{"charges": "+1/0", "above_valence_band_eV": null, "below_conduction_band_eV": null}]}, "ground_state": {"method": "r²SCAN", "program": "our DFT code", "energy_above_hull_meV_per_atom": 0, "magnetic_order": "none"}, "notes_on_the_results": {"notes": ["VASP then relaxed the perfect cell and four of the defect's structures in HSE06, on the same lattice. The perfect cell's atoms hardly moved. The valence-band top is the perfect cell's highest level, moved by HSE06's own step from its k-point to the true top, and the gap of 0.8 eV is HSE06's by our DFT code. The step from the perfect cell's highest filled level to the valence-band top is 0.30 eV, by two HSE06 runs in our DFT code on r²SCAN's structures: the perfect supercell at its one k-point, and the crystal's own cell on a k-mesh. Having only one k-point shifts that level, usually downwards through the exact exchange, and counting the step from it cancels that error.", "A carrier is widely spread in the hybrid. In so small a cell its exchange with itself and the size correction then make its level too deep, so that isn't settled.", "A charge of +2 isn't counted, since its last carriers are probably the band's own, which only so small a cell holds near the defect.", "With r²SCAN, VASP also relaxed the states that are stable or nearly so in a larger supercell, of 128 atoms whose images lie 16.0 Å apart, and corrected them likewise. That changed their energies by 0.00 eV at +2, 0.00 eV at +1 and −0.03 eV at 0. HSE06 wasn't run in that cell, and its energies at those charges are given the same changes.", "As the Fermi level rises through the gap, the defect's charge seems to go from +2 to +1, then 0. (+2/+1) isn't settled, and came out 0.11 eV above the valence-band top and 0.66 eV below the conduction-band bottom. (+1/0) isn't settled, and came out 0.48 eV above the valence-band top and 0.29 eV below the conduction-band bottom. No negative state was found to be stable in the gap.", "At a charge of +2, it has 10 Ge at 2.53 to 2.99 Å. At a charge of +1, with one unpaired electron and 31% of the atoms' spin on one Zn, it has 10 Ge at 2.53 to 2.93 Å. At a charge of 0, it has 10 Ge at 2.54 to 2.91 Å.", "The defect's own relaxation in HSE06 gained 0.03 eV at +2, 0.01 eV at +1, 0.00 eV at 0 and 0.00 eV at −1. At a charge of +2 a carrier has a wide orbital, which in so small a cell gains up to 0.11 eV too much by exchange with itself, so it may be bound that much less.", "The following capture's numbers are only for information, and aren't settled, since its level isn't. At a charge of 0 the defect can capture a hole from the valence-band top, which frees 0.48 eV. The atoms then move, by 1.3 amu^½ Å in mass-weighted distance, and give 0.05 eV to phonons, so the emission peaks at 0.43 eV. They relax too little within the cell for the phonons' energy to be told from noise, but by a classical estimate the band is 0.12 eV wide at half its height at 300 K. As it came, that energy is 27 meV, for a Huang–Rhys factor of 1.9, which is only for information. The two states' parabolas cross 0.91 eV up, which is the classical barrier to capture without light. Any error in HSE06's gap passes into these energies.", "That near the valence-band top, and at so high a charge, (+2/+1) may not lie in the gap at all, given the error of the correction for the cell's size.", "The remaining notes are on the crystal's structure and ground state.", "In r²SCAN, a gap as narrow as this crystal's is often half the real one, or less."]}, "run_times": {"this_property": ["Our DFT code, r²SCAN single point (2 atoms, 6×6×6 k-mesh): 4 s on 4 vCPUs (Intel Xeon).", "Our DFT code, HSE06 single point with band energies (2 atoms, 7×7×7 k-mesh, bands at 3 k-points): 10 s on 16 vCPUs (AMD EPYC).", "Our DFT code, r²SCAN single point with band energies (2 atoms, 7×7×7 k-mesh, bands at 4 k-points): 5 s on 4 vCPUs (Intel Xeon).", "Our DFT code, r²SCAN DFPT Γ-point phonons, permittivity and Born charges with their ground state (2 atoms, 9×9×9 k-mesh, further k-points of its own for the field's response): 20 s on 4 vCPUs (Intel Xeon).", "pydefect, finite-size charge corrections, 17 runs: 2 to 3 s each on 4 vCPUs, summing to 42 s.", "Our DFT code, HSE06 single point of the perfect supercell for the step to the valence-band top (54 atoms, 1 k-point): 16 s on 16 vCPUs (Intel Xeon).", "Our DFT code, HSE06 single point with band edges for the step to the valence-band top (2 atoms, 576 k-points): 7 s on 16 vCPUs (Intel Xeon).", "Its runs, timed or not, include those on the perfect crystal, and the semilocal search for the defect's structures."]}}